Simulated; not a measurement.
{"formula": "BaC2", "space_group": "I4/mmm", "property": "point defect", "of": {"defect": "C vacancy"}, "method": {"name": "r²SCAN supercell at one k-point, searched from several starting structures in PBEsol, corrected for its size, and set against HSE06's band edges", "program": "VASP 6.6.1, with our DFT code for the band edges and the permittivity, and pydefect 0.10.1 for the correction"}, "notes": ["Charges from +4 to −2 were calculated, in a supercell of 48 atoms whose images lie 11.4 Å apart. There, at one mean-value k-point, away from Γ, VASP relaxed 15 defect structures with PBEsol, and then, with r²SCAN, the best at each charge that the defect held. A relaxation stops, often at its first step in the second functional, once it is predicted to gain under 4 meV more in the first or 8 meV in the second, and that gain is counted. One that runs out of steps may have up to 50 meV left. The size correction (after Kumagai and Oba) uses a static permittivity of 9.6 to 11.2 by axis.", "Only the nearest neighbours are listed, so longer bonds may be left out.", "The remaining notes are on the crystal's structure and ground state.", "A real form can lie above another if it is made at high pressure or temperature. DFT can also misrank two forms, as r²SCAN puts rutile above anatase, and hcp Co above bcc.", "The gap in r²SCAN is typically 20 to 30% too narrow, by our tests."], "caution": "Some of these results are doubtful; see the notes after them.", "values": {"stable_charges": null, "transition_levels": null, "formation_energy_with_fermi_level_at_valence_band_top_eV": null, "formation_energy_with_fermi_level_in_mid_gap_eV": null}, "structure": {"cell": {"a": 4.378, "c": 7.243}, "sites": [["Ba", "2a", 0, 0, 0], ["C", "4e", 0, 0, 0.4134]], "relaxed_in": "r²SCAN", "starting_structure": "a calculated one from the Materials Project"}, "ground_state": {"method": "r²SCAN", "program": "our DFT code", "energy_above_hull_meV_per_atom": 51, "magnetic_order": "none"}, "notes_on_the_results": {"notes": ["The band edges are HSE06's, by our DFT code, 2.9 eV apart. Aligned by the mean electrostatic potential, HSE06's valence-band top lies 0.68 eV below r²SCAN's, and its conduction-band bottom 0.28 eV above r²SCAN's, whose gap is 1.91 eV with the supercell's settings. Unless it is said below, a deep level stays put while those edges move, so its depth changes by that edge's shift.", "The defect's levels aren't settled, since at a charge of +4 the whole cell rearranged. Started from the same rearrangement, the perfect supercell falls by 0.18 eV in PBEsol, so at the search's rough settings the crystal itself isn't stable.", "The study goes on without counting those runs of the defect, so none of the numbers below is settled. That leaves no calculated state at a charge of +4, though one there may be stable. It may lie far lower, so any formation energy below may be far too high, and any charge beyond those that were calculated is a guess. Started from the distortion around one of the defect's states, the perfect supercell falls by 0.15 eV in PBEsol, and each state's energy may hold a gain of that kind. As the Fermi level rises through the gap, the defect's charge goes from +3 to +2, then +1, then 0. (+3/+2) lies 1.18 eV above the valence-band top and 1.69 eV below the conduction-band bottom. (+2/+1) isn't settled: at a charge of +1, its electron might trap itself in so polar a crystal, and no distortion that would trap it was calculated. (+1/0) isn't settled: at a charge of +1, its electron might trap itself in so polar a crystal, and no distortion that would trap it was calculated. It isn't known whether the defect can turn negative.", "At a charge of +2, one C atom nearby moves 2.8 Å away from the site, and then has 2 C at 1.38 Å. At a charge of +3, with one unpaired electron and 73% of the atoms' spin on three C, one C atom nearby moves 2.8 Å away from the site, and then has 2 C at 1.37 Å.", "Formation energy, not settled: −2.83 eV with the Fermi level in mid-gap (−6.89 eV at the valence-band top and −0.26 eV or less at the conduction-band bottom), under the conditions of growth that favour the defect most, with a chemical potential, counted from the element at 0 K, of −0.15 eV for C, in equilibrium with solid Ba₂C₃ from our own calculations and solid BaC₆ from the Materials Project. Where the energy is below zero, the defect would form until it had moved the Fermi level. These energies put the crystal 51 meV per atom above its competing phases of other formulas, so it is taken as level with them, which narrows the chemical potentials' range or fixes them.", "At a charge of +3 the defect can capture an electron from the conduction-band bottom, which frees 1.69 eV. Its luminescence isn't settled, since its levels aren't, so these numbers are only for information. The atoms then move, by 3.0 amu^½ Å in mass-weighted distance, and give 0.63 eV to phonons, so the emission peaks at 1.06 eV. Of that relaxation, 0.42 eV is the correction for the cell's size, mostly for the ions' polarisation beyond it. The motion and its forces are only those within the cell. By the forces that set off that motion, the phonons' mean energy is 38 meV, and so the Huang–Rhys factor is 17. That makes the band 0.36 eV wide at half its height in the cold, and 0.46 eV at 300 K. The two states' parabolas cross 0.44 eV up, which is the classical barrier to capture without light. Any error in HSE06's gap passes into these energies.", "At a charge of +4 at least one starting structure didn't settle, or rearranged the whole cell, and is left out.", "These further numbers aren't settled. A state at a charge of +4 isn't counted, since the whole cell rearranged. A state at a charge of +1 isn't counted, since a carrier might trap itself more deeply. If they are counted, then by r²SCAN's own states, at +4, +3, +2, +1, 0, −1 and −2, (+4/+2) lies 0.90 eV below the conduction-band bottom, the metastable (+1/0) lies 0.81 eV below the conduction-band bottom and (+2/+1) lies 3.62 eV inside the conduction band. A level so far inside a band says little of the defect, since one of its two states is then far from the lowest at its charge. A rearranged cell's energy may include the 0.18 eV that the perfect supercell gains too. The formation energy in mid-gap is then −3.90 eV, under the conditions of growth that favour the defect most.", "The remaining notes are on the crystal's structure and ground state.", "Another structure of this formula, one from the Materials Project in space group C2/c, lies 6 meV per atom below the crystal."], "on_the_method": {"known_error": "This sort of defect wasn't checked systematically, but donors' levels deeper than 0.1 eV were 0.4 eV from measured ones on average, and anion vacancies' 0.6 eV; formation energies were 0.5 eV off for Schottky and Frenkel pairs, nearly all in halides, and a like calculation of neutral oxygen vacancies was 0.8 eV off."}}, "run_times": {"this_property": ["Our DFT code, r²SCAN single point (3 atoms, 128 k-points): 5 s on 4 vCPUs (Intel Xeon).", "Our DFT code, HSE06 single point with band energies (3 atoms, 128 k-points, bands at 3 k-points): 8 s on 16 vCPUs (AMD EPYC).", "Our DFT code, r²SCAN single point with band energies (3 atoms, 245 k-points, bands at 4 k-points): 5 s on 4 vCPUs (Intel Xeon).", "Our DFT code, r²SCAN DFPT Γ-point phonons, permittivity and Born charges with their ground state (3 atoms, 200 k-points, further k-points of its own for the field's response): 14 s on 4 vCPUs (AMD EPYC).", "pydefect, finite-size charge corrections, 22 runs: 2 to 3 s each on 4 vCPUs (AMD EPYC), summing to 50 s.", "Its runs, timed or not, include those on the perfect crystal, and any on an element, but not those behind its hull of competing phases."]}}